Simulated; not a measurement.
{"formula": "C6H10N8O8Zn3", "space_group": "P2_1/c", "property": "effective masses", "method": {"name": "r²SCAN+rVV10 without spin–orbit coupling or phonons, as the bare bands' conductivity masses, averaged over each edge's carriers at 300 K", "program": "The DFT code and BoltzTraP2 26.3.1"}, "notes": ["A carrier's mass is the harmonic mean over directions.", "The distance to the next band is the least at one k-point, among the states within 0.1 eV of the edge.", "A density-of-states mass gives the effective density of states at 300 K, and can lie under the conductivity mass where a band isn't parabolic.", "Values are capped at 50 mₑ. A heavier mass is only rough, and the interpolation's noise can make it far too light.", "Coordinates of k are in the reciprocal axes of the conventional cell.", "The remaining notes are on the crystal's structure and ground state.", "The gap in r²SCAN+rVV10 is typically 20 to 30% too narrow, by our tests."], "caution": "Some of these results are doubtful; see the notes after them.", "structure": {"cell": {"a": 7.563, "b": 14.565, "c": 6.453, "beta": 98.85}, "sites": [["Zn", "2a", 0, 0, 0], ["Zn", "4e", 0.4562, 0.2105, 0.2006], ["C", "4e", 0.2744, 0.6385, 0.7003], ["C", "4e", 0.3936, 0.0262, 0.174], ["C", "4e", 0.4199, 0.5708, 0.7562], ["O", "4e", 0.0354, 0.5493, 0.1937], ["O", "4e", 0.2545, 0.0535, 0.0614], ["O", "4e", 0.3445, 0.2383, 0.4416], ["O", "4e", 0.4733, 0.5788, 0.2687], ["N", "4e", 0.022, 0.7057, 0.6191], ["N", "4e", 0.1014, 0.623, 0.6342], ["N", "4e", 0.1412, 0.7315, 0.1738], ["N", "4e", 0.3016, 0.7286, 0.7258], ["H", "4e", 0.0804, 0.613, 0.1886], ["H", "4e", 0.1162, 0.5117, 0.1283], ["H", "4e", 0.2206, 0.2593, 0.4124], ["H", "4e", 0.4467, 0.5661, 0.9279], ["H", "4e", 0.4558, 0.0971, 0.7888]], "relaxed_in": "r²SCAN+rVV10", "starting_structure": "a measured one from the Crystallography Open Database"}, "values": {"electron_mass_mₑ": 8.4, "electron_masses_by_direction_mₑ": {"at 7° from [101]": 4.3, "along b": 12, "at 16° from [10−1]": 22}, "electron_density_of_states_mass_mₑ": 6.8, "effective_density_of_conduction_states_at_300_K_per_cm3": 4.5e+20, "conduction_bottom_at": "zone-boundary point k = (0.5, 0, 0)", "distance_to_the_next_conduction_band_eV": 0.0, "hole_mass_mₑ": 2.6, "hole_masses_by_direction_mₑ": {"along c": 0.88, "normal to the bc plane": "over 50", "along b": "over 50"}, "hole_density_of_states_mass_mₑ": 6.9, "effective_density_of_valence_states_at_300_K_per_cm3": 4.6e+20, "valence_top_at": "Γ", "distance_to_the_next_valence_band_eV": 0.0}, "ground_state": {"method": "r²SCAN+rVV10", "program": "dft", "energy_above_hull_meV_per_atom": 172, "magnetic_order": "none"}, "notes_on_the_results": {"notes": ["Holes, whose edge lies at Γ: 0.88 mₑ along c, 81 normal to the bc plane and 110 along b, with a harmonic mean of 2.59. Their density-of-states mass, with all bands and valleys, is 6.94 mₑ. At the edge's own wavevector, the next band lies 0.01 eV lower. Among the states within 0.1 eV of the edge, that vertical distance falls to zero."], "on_the_method": {"known_error": "We have no test on bands as narrow as its electrons', whose masses depend strongly on the functional, and whose real carriers often hop as small polarons, while in our tests the holes' masses of nine semiconductors were 13% off HSE06's."}}, "run_times": {"this_property": ["r²SCAN+rVV10 single point with band energies, 5 runs (70 atoms, 18 k-points): from 20 s (bands at 32 k-points) to 92 s (bands at 320 k-points) on 16 vCPUs (AMD EPYC), summing to 5.2 min.", "BoltzTraP2, band interpolation and Boltzmann transport (70 atoms, 12 bands, 444 irreducible k-points): 4 s on 4 vCPUs (AMD EPYC).", "Together these used 84 vCPU-minutes."]}}